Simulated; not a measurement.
{"formula": "Ca(BH4)2", "space_group": "Fddd", "property": "lattice thermal conductivity", "of": {"temperature_K": 600}, "method": {"name": "the phonons' Boltzmann equation by relaxation times, with three-phonon and isotope scattering, and wave-like tunnelling between branches, on forces from r²SCAN", "program": "The DFT code and phono3py 4.13, with our own scripts for the force constants", "known_error": "In our tests near 300 K, some in PBEsol, crystals that were too anharmonic for this method or had imaginary modes came out at 0.3 to 4 times the measured value."}, "notes": ["The crystal is taken as perfectly ordered, and any mixing of its elements on one kind of site, as in a solid solution, would usually lower the conductivity, and greatly if their masses differ widely.", "Hydrogen's zero-point motion is large, and its effect on the force constants is left out. An element's sites are numbered in the order in which the structure lists them.", "Wavevectors q are in the reciprocal axes of the conventional cell.", "The remaining notes are on the crystal's structure and ground state.", "The gap in r²SCAN is typically 20 to 30% too narrow, by our tests."], "caution": "Some of these results are doubtful; see the notes after them.", "structure": {"origin_choice": 2, "cell": {"a": 7.356, "b": 8.741, "c": 12.969}, "sites": [["Ca", "8a", 0.125, 0.125, 0.125], ["B", "16g", 0.125, 0.125, 0.3487], ["H", "32h", 0.0118, 0.3779, 0.5449], ["H", "32h", 0.1109, 0.0125, 0.4031]], "relaxed_in": "r²SCAN", "starting_structure": "a calculated one from the Materials Project"}, "values": {"conductivity_W_per_m_K": null}, "ground_state": {"method": "r²SCAN", "program": "dft", "energy_above_hull_meV_per_atom": 0, "magnetic_order": "none"}, "notes_on_the_results": {"notes": ["The conductivity isn't settled, since the fitted force constants give imaginary phonons, among them one of 47i cm⁻¹ at the zone-boundary point q = (0, 1, 0) (in the Brillouin zone of Fddd), with 55% of its kinetic energy on B and 43% on H (40% on H2), so the crystal is probably unstable at 0 K in this method.", "With the imaginary modes simply left out, phono3py gives 1.7 W/(m K) at 600 K, as a mean over directions, with principal values from 1.2 to 2.6. That is by relaxation times and tunnelling, and without four-phonon scattering. It may be far off, and counts as no value. In our test in DFT, five real crystals with modes of up to 110i cm⁻¹ came out at 0.3 to 1.9 times their measured conductivities.", "Its harmonic spectrum, by frozen waves, leaves it unsettled whether any mode is imaginary. The lowest came out at 46i cm⁻¹ at the zone-boundary point q = (0, 1, 0)."]}, "run_times": {"this_property": ["Drawing of randomly displaced supercells: 3 s on 4 vCPUs (Intel Xeon).", "r²SCAN single point, 68 runs: from 6 s (66 atoms, 12 k-points) to 17 s (110 atoms, 9 k-points) on 16 vCPUs (AMD EPYC), summing to 12 min.", "r²SCAN DFPT permittivity and Born charges with their ground state (22 atoms, 45 k-points, further k-points of its own for the field's response): 10 s on 16 vCPUs (AMD EPYC).", "phono3py, harmonic phonons, after a fit of force constants to given forces (22 atoms, 300 q-points): 70 s on 16 vCPUs (AMD EPYC).", "phono3py, phonon Boltzmann transport by relaxation times with three-phonon scattering, after a fit of force constants to given forces (22 atoms, 300 q-points): 3.1 min on 16 vCPUs (AMD EPYC).", "Together these used 4.3 vCPU-hours."]}}